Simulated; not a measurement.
{"fragment": "Ni(CH3C(CH2)CH3)(tmeda)Cl", "formula": "NiC10H24N2Cl", "abbreviations": {"tmeda": "tetramethylethylenediamine, C6H16N2"}, "face": "Ni₂Al₃(10-11)", "about": "Part of a network of reactions for the thermal atomic layer deposition of Ni2Al3 on itself. The slab was cut from the crystal at rev-vdW-DF2's lattice (a = 4.023, c = 4.895 Å), and is 8.5 Å thick, with its lowest 56% of atoms held and Al outermost. In rev-vdW-DF2 it had the lowest surface energy of 27 endings of 9 low-index faces that aren't polar, each in its smallest cell, at chemical potentials midway between those of the film's equilibria with its two neighbouring solids. In rev-vdW-DF2's tests of this slab with Cl, CO and an adatom, a finer k-mesh than the energies' moved an energy of adsorption by up to 0.01 eV (0.9%), a wider cell (where the site was the same) by 0.01 eV (0.9%), and more held layers by 0.04 eV (2.9%), where the percentages are of those energies' mean size.", "method": "Plane-wave PAW DFT. rev-vdW-DF2 made the structures and vibrations, from starts that learned potentials proposed, and r²SCAN+rVV10, optB88-vdW and RPBE are single points on those structures. optB88-vdW is close kin to rev-vdW-DF2, so their agreement shows little, and RPBE has no dispersion, so it binds large fragments too weakly. A star marks what is adsorbed. Each fragment is alone in its cell on a clean face, where a film that grows is crowded and rough. Energies are electronic, with no zero-point energy unless they say so. The slab is Al96Ni48, with its lowest 80 atoms held, in a cell of 1.93 nm² by 30 Å, with a dipole correction. Its k-mesh is 2×2 shifted for structures and 3×3 for energies, which are extrapolated from a Gaussian smearing of 0.2 eV. Each energy had a search for lower electronic states. rev-vdW-DF2's also tested for a magnet, and the other methods have spin only where it found one. Free molecules and solids were relaxed in rev-vdW-DF2 too, in cells and meshes of their own, and each method has one cutoff for them and the slab. Atoms count as bonded within 1.22 times the sum of their covalent radii plus 0.1 Å, and hollows of different stacking aren't told apart. Wavenumbers are with the slab held still, so by the reduced mass the stretch of a bond to one of its atoms is too low, by up to about half where that atom is much the lighter.", "search": "The learned potential PET-MAD relaxed 112 starts, which were made by docking it at random sites. It then tried 96 changes to the lowest. Another learned potential relaxed 144 more starts. DFT relaxed 5 of the proposed structures.", "known_errors": ["Against 9 binding energies of H, O and small molecules on Ru, Rh and Ir, derived from measurements, the mean absolute error was 0.33 eV (29% of the mean size) in rev-vdW-DF2, 0.49 (43%) in r²SCAN+rVV10, 0.33 (29%) in optB88-vdW and 0.29 (25%) in RPBE. In rev-vdW-DF2, all of them were too strong. RPBE's error is mostly that of NH₃ and two alkanes, which it binds too weakly or not at all. In rev-vdW-DF2, 7 differences between them of over 0.2 eV (0.61 on average) were 25% off, and 100% had the right sign. So rev-vdW-DF2 missed our pass mark (0.2 eV and 25%, with differences under 50% off and 85% right in sign). Trends between faces are barely tested. No measured case had a halogen, a precursor or a large ligand, or was on Mo or a compound.", "In all 26 whole reactions that were checked against tabulated enthalpies (of metal halides, carbonyls and RuO₄), all four methods put the way from the gaseous precursor to the film too far uphill, by a mean 1.6 to 1.9 eV a molecule (47% to 57% of the mean size). Their spread doesn't show this error, and how it's shared among the steps is unknown.", "A random 75 early fragments were searched again, about three times as hard and from another seed. In rev-vdW-DF2 that found a state over 0.1 eV lower (3% of a mean formation energy) in 6 of them, by at most 0.8 eV. The larger ones among them had had about 50 to 65 starts on PET-MAD, where later ones have 112."], "first_starts_that_became_something_else_on_PET-MAD": {"Ni(CH3C(CH2)CH3)(tmeda)* + Cl*": 37, "Ni(CH3C(CH2)CH3)* + tmeda* + Cl*": 6, "Ni(tmeda)Cl* + CH3C(CH2)CH3*": 6, "Ni(tmeda)* + CH3C(CH2)CH3* + Cl*": 5, "others": 4}, "formation_energy_eV": {"reaction": "Ni(solid) + 10 CH4(g) + 2 NH3(g) + HCl(g) → Ni(CH3C(CH2)CH3)(tmeda)Cl* + 11.5 H2(g)", "rev-vdW-DF2": 7.12, "r²SCAN+rVV10": 7.87, "optB88-vdW": 6.73, "RPBE": 10.68, "range": "3.95 eV, 49% of their mean size (1.14 eV without RPBE)", "signs": "agree"}, "in_rev-vdW-DF2": {"bonded": "Cl to 1 Al", "bonds_to_the_slab_Å": {"Cl38–Al(s)": [2.31]}, "own_bonds_Å": {"Ni1–C2": 1.97, "Ni1–C5": 2.0, "C2–C5": 1.42, "C5–C6": 1.51, "C5–C10": 1.51, "Ni1–N18": 2.15, "C14–N18": 1.47, "N18–C19": 1.48, "N18–C23": 1.48, "C23–C26": 1.52, "Ni1–N29": 2.19, "C26–N29": 1.48, "N29–C30": 1.47, "N29–C34": 1.47, "Ni1–Cl38": 2.33}, "bader_charge_e": -0.38, "bader_charges_e": {"Ni1": 0.6, "C2": -0.16, "C5": -0.07, "C6": 0.03, "C10": 0.03, "C14": 0.32, "N18": -0.94, "C19": 0.3, "C23": 0.31, "C26": 0.31, "N29": -0.94, "C30": 0.29, "C34": 0.32, "Cl38": -0.82}, "work_function_eV": {"clean": 3.88, "with_it": 3.08}, "moment_of_the_cell_μB": 0.63, "largest_move_of_a_slab_atom_Å": 0.31, "structure_Å": "Ni1 0.00 0.00 4.60; C2 0.84 -0.93 6.11; H3 1.43 -0.27 6.76; H4 0.11 -1.55 6.64; C5 1.40 -1.41 4.90; C6 0.94 -2.74 4.33; H7 1.01 -2.76 3.23; H8 -0.10 -2.97 4.60; H9 1.58 -3.55 4.72; C10 2.79 -1.03 4.46; H11 3.51 -1.83 4.74; H12 3.14 -0.10 4.93; H13 2.86 -0.92 3.37; C14 -2.35 0.42 6.39; H15 -2.61 -0.63 6.23; H16 -1.57 0.47 7.17; H17 -3.25 0.97 6.74; N18 -1.83 0.99 5.13; C19 -2.89 0.90 4.11; H20 -3.11 -0.16 3.90; H21 -3.81 1.40 4.46; H22 -2.56 1.37 3.17; C23 -1.46 2.42 5.33; H24 -2.35 3.07 5.27; H25 -1.06 2.52 6.35; C26 -0.42 2.84 4.31; H27 -0.19 3.92 4.42; H28 -0.81 2.70 3.29; N29 0.81 2.03 4.44; C30 1.65 2.21 3.25; H31 1.93 3.28 3.11; H32 2.56 1.61 3.34; H33 1.10 1.87 2.36; C34 1.57 2.43 5.63; H35 1.86 3.50 5.58; H36 2.49 1.82 5.69; H37 0.99 2.25 6.55; Cl38 -0.56 -0.43 2.38; Al(s) 0.06 -0.60 0.17"}, "doubts": ["Some of these results are doubtful; see the notes after them."], "notes_on_the_results": {"doubts": ["It has a moment in r²SCAN+rVV10 that differs from rev-vdW-DF2's by over 2 μB, so that energy may include the slab's own magnetism.", "It has a pose 1.04 eV lower in rev-vdW-DF2 that counts as broken, though its Ni–N distance is only 2.49 Å, so its energy depends on where a bond is taken to end.", "In DFT 4 of its 5 starts didn't stay whole, and the lowest of those became Ni(CH3C(CH2)CH3)* + tmeda* + Cl*, so this minimum may be a high and short-lived one, whose energy is no guide to how strongly the face binds it."]}, "run_times": ["a search for a fragment's poses with the learned potential PET-MAD (182 atoms): 3,767 s on 16 vCPUs (Intel Xeon).", "relaxations with a learned potential, and not DFT (182 atoms): 48 s on one shared H100.", "rev-vdW-DF2 relaxation of a slab, 6 runs (144 to 182 atoms): 128 to 3,198 s each on 16 vCPUs (AMD EPYC, Intel Xeon).", "a run of the DFT code that needed more memory (144 atoms): 572 s on 16 vCPUs (Intel Xeon).", "rev-vdW-DF2 single point on a slab, with a search for lower electronic states, 2 runs (144 to 182 atoms): 289 to 515 s each on 32 vCPUs (AMD EPYC).", "r²SCAN+rVV10 single point on a slab, with a search for lower electronic states (144 atoms): 364 s on 16 vCPUs (Intel Xeon).", "optB88-vdW single point on a slab, with a search for lower electronic states (144 atoms): 301 s on 16 vCPUs (Intel Xeon).", "RPBE single point on a slab, with a search for lower electronic states (144 atoms): 268 s on 16 vCPUs (Intel Xeon).", "rev-vdW-DF2 single point on a slab, with a search for lower electronic states (144 atoms): 91 s on 16 vCPUs (Intel Xeon).", "rev-vdW-DF2 force constants of an adsorbate by finite differences in the DFT code, 7 runs (182 atoms): 1,788 to 4,816 s each on 16 vCPUs (AMD EPYC, Intel Xeon).", "r²SCAN+rVV10 single point on a slab, with a search for lower electronic states (182 atoms): 1,096 s on 32 vCPUs (AMD EPYC).", "optB88-vdW single point on a slab, with a search for lower electronic states (182 atoms): 293 s on 32 vCPUs (AMD EPYC).", "RPBE single point on a slab, with a search for lower electronic states (182 atoms): 167 s on 32 vCPUs (AMD EPYC)."]}